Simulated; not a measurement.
{"film": "amorphous Ga–Sn–Zn oxide (Ga:Sn:Zn = 1:2:4)", "defect": "one added H", "series": "Added H atoms in amorphous Ga–Sn–Zn oxide (Ga:Sn:Zn = 1:2:4), from site to site", "method": "Plane-wave PAW DFT in our DFT code, at the one k-point (¼, ¼, ¼) and at the film's own fixed lattice. r²SCAN found the structures, with the middle of a smooth cutoff at 330 eV in the searches and then at 540 eV. HSE06, DD-PBE0 and HISS are single points at those structures, at 510 eV. DD-PBE0 has 1/ε∞ = 0.275 of exact exchange, by the film's calculated ε∞, and HISS is a double range-separated hybrid. An even number of electrons was relaxed without spin, and then tested for a lower magnetic state in r²SCAN, but in the hybrids only at saddles with a narrow gap. \"HSE06, relaxed\" is no single point, but has each structure converged again in HSE06. At each charge DFT relaxed starting structures about the site, and for a full shell that stayed there a learned potential proposed more. The lowest form at the site was taken, which needn't be the lowest in the cell. Where hops were searched, it then settled, step by step, into any lower minimum that it reaches with its electrons kept, either over less than 0.2 eV or, if that minimum is no hop away, by a way no higher than its lowest hop. Values are for the settled form unless they say otherwise. H was searched throughout one sphere, of radius 3.5 Å about an O, so its forms lie at different places. At +1 it's a hydroxyl. At −1 it was searched as H⁻ on metal, and separately as a hydroxyl beside two electrons that metals trap within 4.2 Å of the H, and a level takes the lower of those in each method unless it says otherwise. That second search mostly began by drawing two metals together as the O between them made way, or by making room for a lone pair on any Sn, Sb or Ge. It had no learned potential, hops or settling, so how fast its form arises is unknown, and charge 0 wasn't started from it. A hop moves an O or H by over 1.5 Å to another site, or changes what an H is bonded to. It keeps any trapped electrons at every minimum and saddle on its way, and in r²SCAN has a barrier back of at least 0.15 eV. Its barrier is r²SCAN's highest saddle over the start, with no zero-point energy or correction for images. Where it has several, those within 0.1 eV of that one were tested too, and some lower ones, as where its prefactor is large. Its rate adds the waiting time over any of them that lengthens the wait by a quarter or more in some method. An untested one may still be the slowest. A rate is along that one way, and counts no time in any minimum but the start. A hop's end may fall further. A single hop may be undone, so these aren't the activation energies of diffusion. Climbing-image nudged elastic bands (NEBs) ran towards the likeliest neighbouring minima. A saddle was sought at each hump, and any that converged was relaxed down both sides, until saddles, or NEBs with no hump, joined the two ends, or a few rounds had run. The lowest hops found are given, with each sort of end in turn. Rates are from harmonic transition-state theory with quantum modes and no thermal expansion, times Skodje and Truhlar's tunnelling factor for a parabolic barrier. A prefactor is one saddle's rate divided by exp(−barrier/kT), so it includes the zero-point energy, which the barrier leaves out. Every method's rate has r²SCAN's prefactor, in which any other mode within 15 cm⁻¹ of zero counts as 15. The modes are the whole cell's, at the lower cutoff. Structures and charges are r²SCAN's. A metal counts as bonded to O and to H within 2.35 and 2.2 Å for Ga, 2.6 and 2.35 Å for Sn and 2.5 and 2.25 Å for Zn. A bond to O is broken or made if it passes that by 0.15 Å on both sides. Coordinates are in Å from the O, the vacant site, the H or the middle of two H.", "film's_making": "The film is modelled by 6 cubic and periodic cells of 165 atoms, with no surface and no hydrogen of their own. They're fully oxidised (Ga at +3, Sn at +4, Zn at +2), so no cation dopes them, and they have no carriers. A learned potential cooled each from a melt, at 30 K/ps from 1,900 to 700 K, at no pressure. Its cations began mixed at random, and cells so small can't show whether they would separate. r²SCAN relaxed the cells to zero pressure, though a cube keeps a shear stress, mostly of 1 to 2 GPa, and aged them: it put a vacancy (neutral, and +2) or a proton at each O, or a hydride beside each metal atom, relaxed, undid that and relaxed again, and kept forms that were over 0.04 eV lower with no O–O or metal–metal bond. A wider search can still find lower ones. A sputtered or ALD film isn't made so, and its structure may differ.", "known_errors": "A random sample of defects was repeated, across some tens of amorphous oxides of In or Sn with various other cations. At the same structures, 55 r²SCAN barriers differed in VASP by 0.04 eV (root mean square; 5% of their mean). Against the RPA at the same structures, 227 barriers differed by 14% of their mean in r²SCAN, 8% in HSE06, 7% in DD-PBE0 and 18% in HISS (root mean squares). On average r²SCAN's were 7% lower, and HISS's 7% higher. The following tests are of the same methods in amorphous In–Ga–Zn oxides, and not in this film. At 34 sites r²SCAN's search was repeated with twice the effort and another seed. Of their 50 lowest barriers, 37 stayed within 0.05 eV. The rest moved by a median of 24%, and three several-fold, mostly as the defect began in another form. At the full cutoff and with opposite finite differences, 12 hops' r²SCAN prefactors moved by 0.08 of a decade (root mean square; 20%), but the harmonic approximation itself wasn't tested. Converged again in cells eight times as large, in r²SCAN at the lower cutoff, 61 barriers moved by 0.10 eV (root mean square; 12% of their mean), and most where the defect rearranges the film widely. Nine more had saddles whose filled level lay over r²SCAN's conduction edge or within 0.3 eV of it, and at least four of those ionised. Even with their electrons kept at the defect, the nine fell by 25% on average (17% in HSE06 at those structures), and two by over 75%. ", "lab_check": "Nothing that this method gives for defects in this film has been checked against measurements. Against six measured amorphous oxides with Sn or Mg, HSE06's gaps were on average 31% too narrow, and HISS's and DD-PBE0's 12 and 15% off (root mean squares). What follows is of the same method in oxides of In, Ga and Zn alone. We found no measurement of single hops in a film, or of H⁻'s, so only H⁺'s long-range diffusion was tested. For H⁺ in crystalline In₂O₃, HSE06's diffusivity at 450 °C was 6 times the measured one, within our bar of 30 times, but its activation energy was 44% (0.21 eV) too high, which misses our bar of 25%. In amorphous InGaZnO₄, HSE06's diffusivity (a geometric mean of eight cells) was off from four measured ones by a factor of 12 (from the logarithms' root mean square), within the bar of 30, being about 12 times too low at 100 °C and 19 times too high at 400. Its activation energy was 54% (0.44 eV) over the slope through those four, which misses the bar of 25%, and the other methods' were 46 to 68% over. The search was widened after the first comparison, in which HSE06 had a factor of 14 and 61%. The four are from one study, by way of a later paper's figure, of films rich in H whose ratio we took to be 1:1:1, and don't lie on one line: deuterium's slope up to 200 °C is 0.89 eV, and H's from 300 °C is 1.29. In crystalline ZnO, where we set no bar as measured slopes disagree, HSE06's diffusivity at 300 °C was about 85 times two measured ones, which traps may lower. Models of films' anneals and transistors' drift that were built on like calculations have missed their tests against measurements.", "cell": {"atoms": "Ga10 Sn20 Zn40 O95", "side_Å": 12.68, "film's_density_g/cm³": 5.86}, "site": "cell 6, site 159, an O that was chosen at random, apart from its cell's others", "charges": [{"charge": "+1", "start": {"hydrogen_is": "a hydroxyl", "hydrogen": [{"nearest_O_Å": 0.972, "next_O_Å": 2.25, "between_those_O_Å": 3.22, "nearest_O's_metals": "Zn at 2.02 Å (4 O), Sn at 2.06 Å (6 O)", "Bader_charge_e": 0.59}]}, "search": "14 relaxations at neighbouring places, 34 NEBs and 36 saddles", "hops": [{"hop": "the proton moves to another O", "saddles_on_the_way": 3, "at_the_highest": "H turns on its O", "H_moves_Å": [3.03], "film's_change": {"furthest_move": "Zn by 1.47 Å", "move_over_0.5_Å": "3 Zn and 1 O", "bonds_broken": "5 Zn–O", "bonds_made": "1 Sn–O and 5 Zn–O"}, "saddle": {"its_unstable_mode_moves_most": "H", "hydrogen": [{"nearest_O_Å": 0.973, "next_O_Å": 2.24, "between_those_O_Å": 2.79, "nearest_O's_metals": "Zn at 1.98 Å (4 O), Zn at 2.13 Å (5 O), Zn at 2.15 Å (4 O), Zn at 2.26 Å (4 O)", "Bader_charge_e": 0.6}], "atoms_within_3.5_Å_of_the_moving_H_xyz": "H 0.00 0.00 0.00; O -0.68 -0.69 0.06; Zn -1.23 0.65 -1.68; Zn 0.75 -1.55 1.42; O 0.63 0.52 -2.08; O 1.31 0.20 1.96; O 0.44 2.67 -0.10; Zn -1.26 -2.22 -1.05; Zn -2.21 -0.86 1.55; Zn 1.84 1.95 1.19; O -1.66 0.98 2.22; O -1.58 -1.05 -2.62; Sn 1.38 2.35 -1.86; O -0.60 -1.63 2.85; Zn 0.37 -0.96 -3.32; Sn -0.14 0.38 3.46; O 1.26 -3.20 0.59; O 2.88 1.93 -0.45", "imaginary_wavenumber_cm⁻¹": 164}, "end": {"hydrogen_is": "a hydroxyl", "hydrogen": [{"nearest_O_Å": 0.998, "next_O_Å": 1.68, "between_those_O_Å": 2.66, "nearest_O's_metals": "Zn at 1.97 Å (4 O), Zn at 1.98 Å (4 O), Zn at 2.02 Å (5 O)", "Bader_charge_e": 0.63}]}, "end_over_the_start_eV": {"r²SCAN": 0.73, "HSE06": 0.71, "DD-PBE0": 0.7, "HISS": 0.63, "HSE06, relaxed": 0.69}, "barrier_eV": {"r²SCAN": 0.92, "HSE06": 0.91, "DD-PBE0": 0.9, "HISS": 0.86, "HSE06, relaxed": 0.91}, "barrier's_range_across_methods": {"eV": 0.06, "percent_of_their_mean": 6}, "zero-point_change_eV": 0.0, "other_saddles_that_slow_it": [{"over_r²SCAN's_highest_eV": {"r²SCAN": -0.05, "HSE06": -0.02, "DD-PBE0": -0.01, "HISS": 0.05}, "imaginary_wavenumber_cm⁻¹": 48, "zero-point_change_eV": 0.0, "prefactor_THz": {"100 °C": 1.9, "250 °C": 1.8, "400 °C": 1.8}}], "rates": {"100 °C": {"prefactor_THz": 15.0, "log10_of_the_rate_per_second": {"r²SCAN": 0.4, "HSE06": 0.2, "DD-PBE0": 0.2, "HISS": 0.0, "HSE06, relaxed": 0.3}, "range_in_decades": 0.4, "H's_rate_over_D's": 1.2}, "250 °C": {"prefactor_THz": 16.0, "log10_of_the_rate_per_second": {"r²SCAN": 3.8, "HSE06": 3.6, "DD-PBE0": 3.6, "HISS": 3.5, "HSE06, relaxed": 3.7}, "range_in_decades": 0.3, "H's_rate_over_D's": 1.1}, "400 °C": {"prefactor_THz": 16.0, "log10_of_the_rate_per_second": {"r²SCAN": 5.7, "HSE06": 5.5, "DD-PBE0": 5.5, "HISS": 5.4, "HSE06, relaxed": 5.6}, "range_in_decades": 0.2, "H's_rate_over_D's": 1.1}}, "notes": ["Its rates, and H's over D's (in r²SCAN), count the other saddle given too, while the barrier and the prefactor beside them are those of r²SCAN's highest alone. A height over it is from single points at both saddles, as the search left them, with spin tested only at a narrow gap. Relaxed HSE06 takes HSE06's."]}, {"hop": "the proton moves to another O", "saddles_on_the_way": 3, "H_moves_Å": [3.7], "film's_change": {"furthest_move": "O by 0.56 Å", "move_over_0.5_Å": "1 O and 1 Ga", "bonds_broken": "1 Ga–O", "bonds_made": "3 Zn–O"}, "saddle": {"its_unstable_mode_moves_most": "H", "hydrogen": [{"nearest_O_Å": 1.211, "next_O_Å": 1.27, "between_those_O_Å": 2.38, "nearest_O's_metals": "Zn at 2.03 Å (4 O), Sn at 2.06 Å (6 O), Zn at 2.09 Å (4 O)", "Bader_charge_e": 0.62}], "atoms_within_3.5_Å_of_the_moving_H_xyz": "H 0.00 0.00 0.00; O -0.64 -0.98 -0.31; O 1.16 0.50 0.18; Zn 1.33 -1.09 -1.00; Zn -0.07 1.06 2.26; Zn -0.46 -2.21 1.29; O 0.04 -0.84 2.47; O -1.67 1.69 1.08; O 0.92 -0.69 -2.84; Sn 2.15 2.25 0.43; Sn -2.26 -1.74 -1.34; O 0.48 3.10 -0.63; O 2.37 -2.52 -0.44; Ga -1.15 3.29 0.21", "imaginary_wavenumber_cm⁻¹": 1210}, "end": {"hydrogen_is": "a hydroxyl", "hydrogen": [{"nearest_O_Å": 0.98, "next_O_Å": 1.97, "between_those_O_Å": 2.94, "nearest_O's_metals": "Sn at 2.09 Å (6 O), Zn at 2.10 Å (4 O), Zn at 2.11 Å (4 O)", "Bader_charge_e": 0.61}]}, "end_over_the_start_eV": {"r²SCAN": 0.35, "HSE06": 0.37, "DD-PBE0": 0.39, "HISS": 0.55, "HSE06, relaxed": 0.33}, "barrier_eV": {"r²SCAN": 0.95, "HSE06": 0.99, "DD-PBE0": 1.02, "HISS": 1.21, "HSE06, relaxed": 0.99}, "barrier's_range_across_methods": {"eV": 0.26, "percent_of_their_mean": 25}, "zero-point_change_eV": -0.18, "rates": {"100 °C": {"prefactor_THz": 3400.0, "log10_of_the_rate_per_second": {"r²SCAN": 2.7, "HSE06": 2.2, "DD-PBE0": 1.8, "HISS": -0.8, "HSE06, relaxed": 2.2}, "range_in_decades": 3.5, "H's_rate_over_D's": 7.3}, "250 °C": {"prefactor_THz": 490.0, "log10_of_the_rate_per_second": {"r²SCAN": 5.6, "HSE06": 5.2, "DD-PBE0": 4.9, "HISS": 3.1, "HSE06, relaxed": 5.2}, "range_in_decades": 2.5, "H's_rate_over_D's": 3.6}, "400 °C": {"prefactor_THz": 200.0, "log10_of_the_rate_per_second": {"r²SCAN": 7.2, "HSE06": 6.9, "DD-PBE0": 6.7, "HISS": 5.3, "HSE06, relaxed": 6.9}, "range_in_decades": 2.0, "H's_rate_over_D's": 2.7}}}, {"hop": "the proton moves to another O", "saddles_on_the_way": 6, "H_moves_Å": [4.3], "film's_change": {"furthest_move": "Zn by 1.11 Å", "move_over_0.5_Å": "1 Zn, 3 O and 1 Sn", "bonds_broken": "1 Sn–O", "bonds_made": "2 Zn–O"}, "saddle": {"its_unstable_mode_moves_most": "H", "hydrogen": [{"nearest_O_Å": 1.198, "next_O_Å": 1.25, "between_those_O_Å": 2.41, "nearest_O's_metals": "Zn at 1.96 Å (4 O), Sn at 2.16 Å (5 O), Zn at 2.23 Å (5 O)", "Bader_charge_e": 0.6}], "atoms_within_3.5_Å_of_the_moving_H_xyz": "H 0.00 0.00 0.00; O -0.11 0.38 -1.13; O 0.48 -0.47 1.05; Zn 1.98 -0.09 -0.51; Zn -0.40 -2.21 0.87; Zn -0.88 2.14 -0.71; O -0.88 1.97 1.22; O -0.79 -2.13 -1.12; Sn 0.90 1.22 2.14; Sn -1.94 -0.61 -1.70; O 2.49 1.15 0.83; O -2.67 1.21 -1.32; Ga 0.75 -2.18 -2.25; O -2.19 -2.12 1.54; O 2.47 -1.99 -1.42", "imaginary_wavenumber_cm⁻¹": 778}, "end": {"hydrogen_is": "a hydroxyl", "hydrogen": [{"nearest_O_Å": 0.981, "next_O_Å": 1.63, "between_those_O_Å": 2.61, "nearest_O's_metals": "Zn at 1.97 Å (4 O), Zn at 2.07 Å (5 O), Zn at 2.11 Å (5 O)", "Bader_charge_e": 0.59}]}, "end_over_the_start_eV": {"r²SCAN": 0.75, "HSE06": 0.71, "DD-PBE0": 0.71, "HISS": 0.7, "HSE06, relaxed": 0.7}, "barrier_eV": {"r²SCAN": 0.95, "HSE06": 0.98, "DD-PBE0": 1.0, "HISS": 1.1, "HSE06, relaxed": 0.98}, "barrier's_range_across_methods": {"eV": 0.15, "percent_of_their_mean": 15}, "zero-point_change_eV": -0.11, "other_saddles_that_slow_it": [{"over_r²SCAN's_highest_eV": {"r²SCAN": -0.01, "HSE06": -0.05, "DD-PBE0": -0.07, "HISS": -0.16}, "imaginary_wavenumber_cm⁻¹": 119, "zero-point_change_eV": -0.01, "prefactor_THz": {"100 °C": 2.8, "250 °C": 2.8, "400 °C": 2.9}}, {"over_r²SCAN's_highest_eV": {"r²SCAN": -0.05, "HSE06": -0.04, "DD-PBE0": -0.05, "HISS": -0.07}, "imaginary_wavenumber_cm⁻¹": 58, "zero-point_change_eV": -0.01, "prefactor_THz": {"100 °C": 2.2, "250 °C": 2.1, "400 °C": 2.0}}], "rates": {"100 °C": {"prefactor_THz": 26.0, "log10_of_the_rate_per_second": {"r²SCAN": -0.4, "HSE06": -0.6, "DD-PBE0": -0.8, "HISS": -1.8, "HSE06, relaxed": -0.6}, "range_in_decades": 1.4, "H's_rate_over_D's": 1.2}, "250 °C": {"prefactor_THz": 9.4, "log10_of_the_rate_per_second": {"r²SCAN": 3.1, "HSE06": 3.0, "DD-PBE0": 2.8, "HISS": 2.1, "HSE06, relaxed": 3.0}, "range_in_decades": 1.0, "H's_rate_over_D's": 1.3}, "400 °C": {"prefactor_THz": 5.4, "log10_of_the_rate_per_second": {"r²SCAN": 5.1, "HSE06": 4.9, "DD-PBE0": 4.8, "HISS": 4.2, "HSE06, relaxed": 4.9}, "range_in_decades": 0.8, "H's_rate_over_D's": 1.3}}, "notes": ["Its rates, and H's over D's (in r²SCAN), count the other saddles given too, while the barrier and the prefactor beside them are those of r²SCAN's highest alone. A height over it is from single points at both saddles, as the search left them, with spin tested only at a narrow gap. Relaxed HSE06 takes HSE06's."]}]}, {"charge": "−1", "start": {"hydrogen_is": "H on metal", "hydrogen": [{"nearest_O_Å": 2.463, "its_metals": "Ga at 1.60 Å (3 O), Zn at 1.77 Å (3 O)", "Bader_charge_e": -0.42}]}, "search": "22 relaxations at neighbouring places, 20 NEBs and 26 saddles", "ionising": "It can give electrons to the conduction band, as it becomes a hydroxyl. In r²SCAN the lowest such way found has its top 1.81 eV over the start. That is only an upper bound, and has no rate, since the band lies well over its true edge at this k-point.", "hops": [{"hop": "H moves among the metals", "saddles_on_the_way": 2, "H_moves_Å": [2.55], "film's_change": {"furthest_move": "O by 1.62 Å", "move_over_0.5_Å": "2 O and 1 Zn", "bonds_broken": "1 Ga–O and 2 Zn–O", "bonds_made": "1 Ga–O and 2 Zn–O"}, "saddle": {"its_unstable_mode_moves_most": "O", "hydrogen": [{"nearest_O_Å": 2.268, "its_metals": "Ga at 1.58 Å (3 O), Zn at 1.81 Å (4 O)", "Bader_charge_e": -0.42}], "moving_O's_metals": "Zn at 1.92 Å (4 O), Zn at 1.95 Å (4 O), Zn at 2.03 Å (4 O)", "atoms_within_3.5_Å_of_the_moving_O_xyz": "O 0.00 0.00 0.00; Zn -0.80 -1.72 -0.35; Zn 1.84 -0.47 0.44; Zn -0.47 1.96 -0.28; Ga 1.17 0.20 -2.11; H 0.56 1.61 -1.72; Zn -1.80 0.07 1.75; O -1.38 -1.86 1.57; O 2.75 0.21 -1.09; O -1.73 2.03 1.33; O 1.73 -2.00 1.58; O 2.40 1.07 1.64; O -2.41 -1.51 -1.30; O 1.45 -1.60 -2.46; Ga 0.14 -2.16 2.58; Ga 1.41 0.65 3.11", "imaginary_wavenumber_cm⁻¹": 179}, "end": {"hydrogen_is": "H on metal", "hydrogen": [{"nearest_O_Å": 2.382, "its_metals": "Ga at 1.73 Å (4 O), Zn at 1.78 Å (4 O), Zn at 2.24 Å (4 O)", "Bader_charge_e": -0.48}]}, "end_over_the_start_eV": {"r²SCAN": 0.86, "HSE06": 0.84, "DD-PBE0": 0.87, "HISS": 1.02, "HSE06, relaxed": 0.82}, "barrier_eV": {"r²SCAN": 1.05, "HSE06": 1.05, "DD-PBE0": 1.08, "HISS": 1.22, "HSE06, relaxed": 1.04}, "barrier's_range_across_methods": {"eV": 0.18, "percent_of_their_mean": 17}, "zero-point_change_eV": -0.05, "rates": {"100 °C": {"prefactor_THz": 230.0, "log10_of_the_rate_per_second": {"r²SCAN": 0.2, "HSE06": 0.2, "DD-PBE0": -0.3, "HISS": -2.1, "HSE06, relaxed": 0.4}, "range_in_decades": 2.4, "H's_rate_over_D's": 0.9}, "250 °C": {"prefactor_THz": 210.0, "log10_of_the_rate_per_second": {"r²SCAN": 4.2, "HSE06": 4.2, "DD-PBE0": 3.9, "HISS": 2.6, "HSE06, relaxed": 4.4}, "range_in_decades": 1.7, "H's_rate_over_D's": 1.0}, "400 °C": {"prefactor_THz": 210.0, "log10_of_the_rate_per_second": {"r²SCAN": 6.5, "HSE06": 6.5, "DD-PBE0": 6.2, "HISS": 5.2, "HSE06, relaxed": 6.6}, "range_in_decades": 1.4, "H's_rate_over_D's": 1.0}}}, {"hop": "from H on metal to a hydroxyl", "saddles_on_the_way": 2, "H_moves_Å": [2.02], "film's_change": {"furthest_move": "Zn by 0.64 Å", "move_over_0.5_Å": "1 Zn", "bonds_broken": "1 Zn–O", "bonds_made": "1 Zn–O"}, "saddle": {"its_unstable_mode_moves_most": "H", "hydrogen": [{"nearest_O_Å": 1.299, "next_O_Å": 2.61, "between_those_O_Å": 3.18, "nearest_O's_metals": "Ga at 1.86 Å (4 O), Zn at 2.00 Å (4 O), Zn at 2.02 Å (5 O)", "Bader_charge_e": 0.18}], "atoms_within_3.5_Å_of_the_moving_H_xyz": "H 0.00 0.00 0.00; O -1.03 -0.68 0.41; Ga 1.83 0.48 -0.39; Zn 0.56 -0.98 1.60; Ga -1.17 -2.06 -0.82; O -0.83 1.11 -2.21; O 1.02 0.88 2.44; O 0.45 -2.38 -1.59; Zn -2.77 -0.20 1.31; O 2.84 -1.09 -0.70; O -2.49 1.87 0.60; O 2.05 1.52 -1.92; Zn 0.68 2.67 1.70; O -0.12 3.30 0.03; O 1.13 -2.88 1.17; Sn -1.61 2.70 -1.15; O -2.45 -1.43 -1.99; Zn 0.81 1.02 -3.24", "imaginary_wavenumber_cm⁻¹": 1417}, "end": {"hydrogen_is": "a hydroxyl", "hydrogen": [{"nearest_O_Å": 0.976, "next_O_Å": 2.15, "between_those_O_Å": 3.04, "nearest_O's_metals": "Ga at 1.92 Å (4 O), Zn at 2.06 Å (5 O), Zn at 2.08 Å (3 O)", "Bader_charge_e": 0.6}], "trapped_electrons": {"of_the_highest_filled_level": "Ga with 3 O has 21% (and gains 0.70 e), Zn with 3 O has 17% (and gains 0.41 e)", "closest_of_those_metals": "Ga–Zn at 2.49 Å, against 3.14 in the perfect film"}}, "end_over_the_start_eV": {"r²SCAN": -0.03, "HSE06": -0.05, "DD-PBE0": -0.01, "HISS": 0.2, "HSE06, relaxed": -0.06}, "barrier_eV": {"r²SCAN": 1.12, "HSE06": 1.25, "DD-PBE0": 1.32, "HISS": 1.69, "HSE06, relaxed": 1.24}, "barrier's_range_across_methods": {"eV": 0.57, "percent_of_their_mean": 43}, "zero-point_change_eV": -0.15, "rates": {"100 °C": {"prefactor_THz": 35000.0, "log10_of_the_rate_per_second": {"HSE06": -0.3, "DD-PBE0": -1.3, "HISS": -6.2, "HSE06, relaxed": -0.2}, "range_in_decades": 6.0, "H's_rate_over_D's": 6.2}, "250 °C": {"prefactor_THz": 5300.0, "log10_of_the_rate_per_second": {"HSE06": 3.7, "DD-PBE0": 3.0, "HISS": -0.5, "HSE06, relaxed": 3.7}, "range_in_decades": 4.3, "H's_rate_over_D's": 2.5}, "400 °C": {"prefactor_THz": 2700.0, "log10_of_the_rate_per_second": {"HSE06": 6.1, "DD-PBE0": 5.5, "HISS": 2.8, "HSE06, relaxed": 6.1}, "range_in_decades": 3.3, "H's_rate_over_D's": 2.0}}, "notes": ["At the saddle, in r²SCAN, the highest filled level lies over the conduction edge or within 0.3 eV of it, so in a larger cell the band may take its electrons.", "Its prefactor is unusually large, as the modes are much softer at the saddle. The harmonic rate may be too high, or another of its saddles may limit it."]}]}], "note_on_the_runs": "A run of rough relaxations has up to four, with the time of all and the steps of the longest.", "run_times": ["rough r²SCAN relaxations of a search, in our DFT code, 10 runs (166 atoms): 172 to 2,130 s each on 4 vCPUs (AMD EPYC, Intel Xeon).", "rough r²SCAN bands, with their saddles and descents, in our DFT code, 54 runs (166 atoms): 179 to 7,560 s each on 4 vCPUs (AMD EPYC, Intel Xeon).", "r²SCAN saddle search and single point, in our DFT code, 6 runs (166 atoms): 204 to 446 s each on 8 vCPUs (AMD EPYC, Intel Xeon).", "single points in HSE06, DD-PBE0, HISS, with the search for lower states, in our DFT code, 9 runs (166 atoms): 655 to 1,877 s each on 16 vCPUs (AMD EPYC, Intel Xeon).", "HSE06 saddle search and single point, in our DFT code, 5 runs (166 atoms): 677 to 1,720 s each on 16 vCPUs (AMD EPYC, Intel Xeon).", "r²SCAN relaxation and single point, in our DFT code, 5 runs (166 atoms): 206 to 704 s each on 8 vCPUs (AMD EPYC, Intel Xeon).", "HSE06 relaxation and single point, in our DFT code, 5 runs (166 atoms): 389 to 959 s each on 16 vCPUs (AMD EPYC, Intel Xeon).", "the whole cell's rough r²SCAN force constants, by finite differences, in our DFT code, 10 runs (166 atoms): 186 to 221 s each on one H100.", "single points in HSE06, DD-PBE0, HISS, with the search for lower states, in our DFT code (166 atoms): 3,897 s on 32 vCPUs (Intel Xeon).", "single points in r²SCAN, HSE06, DD-PBE0, HISS, with the search for lower states, in our DFT code, 5 runs (166 atoms): 40 to 55 s each on one H100."]}